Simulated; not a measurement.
{"title": "Ca in place of Ga, by its depth in H-covered GaN(0001)", "sort": "surface segregation", "process": "epitaxy on GaN from the vapour, or its doping, pretreatment or contamination", "equation": "Ca (deep) + Ga (shallow) → Ca (shallow) + Ga (deep)", "surface": "H-covered GaN(0001): the face that ends in Ga. Three top atoms in four bear H.", "series": [{"series": "surface segregation, as the dopant changes (its sublattice: cation sites; crystal: GaN; face: (0001); cover: H; with one top atom in four uncovered)", "what_changes": "the dopant", "here": "Ca"}, {"series": "surface segregation, as the face changes (dopant: Ca; its sublattice: cation sites; crystal: GaN; cover: H)", "what_changes": "the face", "here": "(0001), with one top atom in four uncovered"}], "method": {"slab": "The slab has 10 atomic layers, and was built at the bulk's r²SCAN+rVV10 lattice constants. Its lowest two layers are held, as is the underside's ending of H on three dangling bonds in four and BF₃ on the fourth. The top's reconstruction and cover were chosen, and weren't tested against others. The dopant was relaxed from the lattice's sites. No other form, such as an interstitial, was searched for. For this record DFT relaxed all but the 45 held atoms of the slab's 150 (CaGa₅₉B₃N₆₀H₁₈F₉), in a periodic cell of 11.01 by 11.01 Å at 120° (1.05 nm²) that is 27.5 Å high.", "dft": "Plane-wave PAW DFT in our DFT code, with a cutoff of 570 eV (around which the plane waves fade out), a 2×2 mesh of k-points shifted from Γ by 0.5 and 0.5 of a step, Gaussian smearing of 0.02 eV and a dipole correction. Structures were converged on r²SCAN+rVV10's own forces, to 0.03 eV/Å unless a doubt says otherwise, by our optimiser, in which a learned potential only chooses the next point. Each energy is then a single point with a search for lower electronic states, magnetic ones included. The values in HSE06-D3(BJ), rev-vdW-DF2, RPBE and ωB97M-V are such single points on r²SCAN+rVV10's structures, and not those methods' own minima or saddles. RPBE has no dispersion term, so can put a state that dispersion binds, as it does a large adsorbed molecule, far too high.", "search": "Each slab was relaxed by DFT from the built lattice, with no search for rebuilt forms, so a lower form may exist.", "warnings": "The optimiser's points go through the program's interface for dynamics, which can warn of a trajectory's energy whenever the search jumps to an unrelated structure. A real change of electronic state at a given structure shows against its single point, and is then listed as a doubt."}, "known_errors": ["This sort of step missed our check against measurements. Against 6 measured segregation enthalpies on Si(001) and Ge(001), r²SCAN+rVV10 was off by 0.29 eV on average (53% of their mean size), and too low in 4. On the same structures the error was 0.30 eV (53%) in HSE06-D3(BJ), 0.26 eV (47%) in rev-vdW-DF2, 0.28 eV (51%) in RPBE. Of 9 differences over 0.3 eV between those cases, r²SCAN+rVV10 had the right sign in 8, and was off by 0.39 eV (72%) on average. The references are all one laboratory's, from growth that may not have reached equilibrium, and no compound was checked.", "On our structures, mostly of non-metals, VASP's single points repeated 133 of r²SCAN+rVV10's barriers to 0.008 eV on average (1% of their mean size), and 159 reaction energies to 0.012 eV (1%). A finer k-mesh moved such values by under 0.01 eV on average (under 1%), and by 0.17 eV at most.", "Segregation energies can depend more on the k-mesh than that average, where the dopant gives a carrier. A dopant can also give its carrier to the surface's own states, and its energy then needn't have levelled off by the deep reference's layer.", "Energies are electronic ones, extrapolated to no smearing, with no zero-point, thermal or entropy terms and no spin–orbit coupling. They hold for this slab and coverage, and the slab's size wasn't varied for this case."], "doubts": ["This thin slab has an unscreened field from the crystal's polarisation, which a thick film lacks. It shifts a charged dopant's energy with depth, so these values aren't a thick film's.", "Some of these results are doubtful; see the notes after them."], "values": [{"quantity": "segregation energy to the top atomic layer (a covered site), with further reactions", "definition": "The neutral slab's energy with the Ca atom there, less that with it in the fifth atomic layer, so it's negative where the shallower site is favoured. There is one Ca atom to 105 Å² of the face, so neither state is the dilute bulk's. Where a layer has several such sites, the lowest counts. In a covered site the Ca atom starts bonded to that site's H. A state whose carrier was spread out was also relaxed from the structure and moments of one in which it's trapped. It isn't that of the equation as written, since other bonds have changed too (in the state “Ca in the top atomic layer (a covered site)”, H145–H149 formed, and Ga8–H145 parted).", "eV": {"r²SCAN+rVV10": -1.93, "HSE06-D3(BJ)": -2.36, "rev-vdW-DF2": -1.67, "RPBE": -1.78}, "agreement": "The slab's 3 methods with dispersion agree on the sign, and span 0.69 eV, or 36% of r²SCAN+rVV10's value. RPBE, without dispersion, has the same sign as r²SCAN+rVV10."}, {"quantity": "segregation energy to the top atomic layer (a threefold site)", "definition": "The neutral slab's energy with the Ca atom there, less that with it in the fifth atomic layer, so it's negative where the shallower site is favoured. There is one Ca atom to 105 Å² of the face, so neither state is the dilute bulk's. Where a layer has several such sites, the lowest counts. In a covered site the Ca atom starts bonded to that site's H. A state whose carrier was spread out was also relaxed from the structure and moments of one in which it's trapped.", "eV": {"r²SCAN+rVV10": -1.85, "HSE06-D3(BJ)": -1.84, "rev-vdW-DF2": -1.68, "RPBE": -1.69}, "agreement": "The slab's 3 methods with dispersion agree on the sign, and span 0.17 eV, or 9% of r²SCAN+rVV10's value. RPBE, without dispersion, has the same sign as r²SCAN+rVV10."}, {"quantity": "segregation energy to the third atomic layer", "definition": "As for the value before, at this site.", "eV": {"r²SCAN+rVV10": -0.14, "HSE06-D3(BJ)": -0.54, "rev-vdW-DF2": 0.05, "RPBE": 0.01}, "agreement": "The slab's 3 methods with dispersion disagree on the sign, and span 0.59 eV, or 421% of r²SCAN+rVV10's value."}], "notes": ["HSE06-D3(BJ)'s values are less sure, since the program warned of the state “Ca in the fifth atomic layer” (excitonic instability).", "In HSE06-D3(BJ) the total moment of the state “Ca in the fifth atomic layer” doesn't fit the number of electrons, since levels are partly filled over the k-points. A state with a gap may lie lower in that method."], "states": {"about": "All of these are r²SCAN+rVV10's, unless a key names another method. An atom's number is its place in the cell, and a bonded neighbour is any atom within about 1.3 times the sum of the covalent radii, which at a saddle can be a mere contact. Atoms' moments are Hirshfeld's. A slab's gap and edges are those of the whole thin slab at its k-points, surface states and underside included, so they aren't the material's own. Those points omit Γ, so they can overstate even the slab's gap, and serve only to compare states. The dipole is the whole cell's, and is positive where its positive end is on top.", "each": [{"state": "Ca in the top atomic layer (a covered site)", "formula": "CaGa₅₉B₃N₆₀H₁₈F₉", "forms_relaxed_by_dft": 1, "bonded_neighbours_Å": {"Ca6": "N17 2.28, N20 2.30, N16 2.30"}, "bader_charges_e": {"Ca6": 1.53}, "moments_muB": {"cell": 1.0, "Ga8": 0.52}, "gap_eV": {"r²SCAN+rVV10": 1.29, "HSE06-D3(BJ)": 1.79}, "band_edges_from_the_vacuum_eV": {"r²SCAN+rVV10": {"highest_filled": -4.55, "lowest_empty": -3.26}, "HSE06-D3(BJ)": {"highest_filled": -4.73, "lowest_empty": -2.94}}, "dipole_e_Å": 1.11, "positions_Å": "Ca6 3.62 3.17 19.62; N16 4.63 1.53 18.37; N17 1.75 3.18 18.31; N20 4.62 4.82 18.38"}, {"state": "Ca in the top atomic layer (a threefold site)", "formula": "CaGa₅₉B₃N₆₀H₁₈F₉", "forms_relaxed_by_dft": 1, "bonded_neighbours_Å": {"Ca1": "N23 2.35, N16 2.35, N13 2.37"}, "bader_charges_e": {"Ca1": 1.56}, "moments_muB": {"cell": 1.0, "N13": 0.2, "N16": 0.15, "N23": 0.14}, "gap_eV": {"r²SCAN+rVV10": 0.09, "HSE06-D3(BJ)": 0.42}, "band_edges_from_the_vacuum_eV": {"HSE06-D3(BJ)": {"highest_filled": -6.76, "lowest_empty": -6.35}}, "dipole_e_Å": 0.96, "positions_Å": "Ca1 3.67 0.00 19.70; N13 1.75 0.00 18.32; N16 4.62 1.66 18.33; N23 4.62 -1.65 18.33"}, {"state": "Ca in the third atomic layer", "formula": "CaGa₅₉B₃N₆₀H₁₈F₉", "forms_relaxed_by_dft": 2, "bonded_neighbours_Å": {"Ca29": "N42 2.23, N39 2.23, N43 2.23, N17 2.31"}, "bader_charges_e": {"Ca29": 1.46}, "moments_muB": {"cell": 1.0, "N17": 0.63}, "gap_eV": {"r²SCAN+rVV10": 0.58, "HSE06-D3(BJ)": 1.39}, "band_edges_from_the_vacuum_eV": {"r²SCAN+rVV10": {"highest_filled": -6.71, "lowest_empty": -6.12}, "HSE06-D3(BJ)": {"highest_filled": -7.22, "lowest_empty": -5.83}}, "dipole_e_Å": 0.89, "positions_Å": "N17 1.84 3.18 19.01; Ca29 1.83 3.18 16.70; N39 0.84 1.45 15.71; N42 3.83 3.18 15.71; N43 0.84 4.91 15.71"}, {"state": "Ca in the fifth atomic layer", "formula": "CaGa₅₉B₃N₆₀H₁₈F₉", "forms_relaxed_by_dft": 3, "bonded_neighbours_Å": {"Ca49": "N71 2.23, N61 2.23, N64 2.24, N37 2.30"}, "bader_charges_e": {"Ca49": 1.45}, "gap_eV": {"r²SCAN+rVV10": 0.0, "HSE06-D3(BJ)": 0.0}, "dipole_e_Å": 0.61, "positions_Å": "N37 3.67 0.00 16.31; Ca49 3.67 0.00 14.01; N61 1.63 0.00 13.10; N64 4.69 1.78 13.11; N71 4.69 -1.77 13.12"}]}, "notes_on_the_results": {"doubts": ["In the deep reference the dopant's carrier is spread out, while with the dopant in some shallower sites it's trapped on one other atom. Those values include that trapping, which a hybrid tends to favour.", "As DFT relaxed the state “Ca in the top atomic layer (a covered site)”, H145–H149 formed, and Ga8–H145 parted.", "As DFT relaxed the state “Ca in the fifth atomic layer”, Ga1–N37 formed.", "The slab is bonded otherwise in the state “Ca in the top atomic layer (a covered site)” than in “Ca in the fifth atomic layer” (H145–H149 formed, and Ga1–N37 and Ga8–H145 parted), so the energy between them includes that rebuilding.", "The slab is bonded otherwise in the state “Ca in the top atomic layer (a threefold site)” than in “Ca in the fifth atomic layer” (Ca1–N37 parted), so the energy between them includes that rebuilding.", "The slab is bonded otherwise in the state “Ca in the third atomic layer” than in “Ca in the fifth atomic layer” (Ga1–N37 parted), so the energy between them includes that rebuilding."]}, "run_times": ["r²SCAN+rVV10 relaxation in our DFT code, with the learned potential PET-MAD choosing the steps, 7 runs (150 atoms): 671 to 1,957 s each on 16 vCPUs (AMD EPYC, Intel Xeon).", "r²SCAN+rVV10 single point in our DFT code, with a search for lower electronic states, 7 runs (150 atoms): 424 to 1,426 s each on 16 vCPUs (AMD EPYC, AMD EPYC 9755, Intel Xeon).", "rev-vdW-DF2 single point in our DFT code, with a search for lower electronic states, 4 runs (150 atoms): 244 to 906 s each on 16 vCPUs (AMD EPYC, Intel Xeon).", "RPBE single point in our DFT code, with a search for lower electronic states, 4 runs (150 atoms): 182 to 422 s each on 16 vCPUs (AMD EPYC).", "HSE06-D3(BJ) single point in our DFT code, with a search for lower electronic states, 4 runs (150 atoms): 31 to 107 s each on one H100.", "ωB97M-V single point in our DFT code, with a search for lower electronic states (150 atoms): 83 s on one H100."]}